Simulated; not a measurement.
{"formula": "Ba2Au7Ga2", "space_group": "C2/m", "property": "Mössbauer parameters", "of": {"nucleus": "197Au"}, "method": {"name": "r²SCAN", "program": "dft", "known_error": "Those of linear gold(I) were 11 to 38% too small, and those of square-planar gold(III) up to 1.9 mm/s off, most of all where the measured one is near zero."}, "notes": ["Spin–orbit coupling is left out, which can move the gradients at and beside Au. In our tests it moved some heavy elements' by next to nothing, and Bi's in Bi₂Se₃ by over half.", "The line was fitted to shifts from −1.47 to +2.45 mm/s, so one outside that range may be further off."], "values": {"sites": {"Au1": {"isomer_shift_mm_per_s": null, "quadrupole_splitting_mm_per_s": -3.56, "Vzz_1e21_V_per_m2": -33.5, "asymmetry": 0.11, "Vzz_axis": "at 41° to its shortest bond (to Ga)"}, "Au2": {"isomer_shift_mm_per_s": null, "quadrupole_splitting_mm_per_s": -2.1, "Vzz_1e21_V_per_m2": -19.0, "asymmetry": 0.51, "Vzz_axis": "at 15° to its shortest bond (to Ga)"}, "Au3": {"isomer_shift_mm_per_s": null, "quadrupole_splitting_mm_per_s": -3.21, "Vzz_1e21_V_per_m2": -29.4, "asymmetry": 0.43, "Vzz_axis": "towards a neighbouring Au"}}}, "structure": {"cell": {"a": 7.439, "b": 14.312, "c": 5.137, "beta": 97.97}, "sites": [["Ba", "4g", 0, 0.1698, 0], ["Au", "2c", 0, 0, 0.5], ["Au", "4i", 0.3144, 0, 0.2601], ["Au", "8j", 0.184, 0.3348, 0.428], ["Ga", "4i", 0.339, 0, 0.7856]], "relaxed_in": "r²SCAN", "starting_structure": "a calculated one from the Alexandria database"}, "ground_state": {"method": "r²SCAN", "program": "dft", "energy_above_hull_meV_per_atom": 85, "magnetic_order": "none"}, "notes_on_the_results": {"notes": ["The parameters are for atoms at rest. Velocities are for the γ ray of 77.3 keV. The splitting has the sign of eQVzz, for the ground level's tabulated quadrupole moment Q of +547 mb (Stone, IAEA, INDC(NDS)-0833, 2021). A site's number counts its element's sites in the structure's order.", "At Au1 the isomer shift comes out as +3.71 mm/s.", "At Au2 the isomer shift comes out as +4.04 mm/s.", "At Au3 the isomer shift comes out as +4.62 mm/s.", "By Löwdin's projections in the DFT code, Au1's d orbitals hold 9.72 electrons, and dxy + dx²−y² − (dxz + dyz)/2 − dz² is +0.05, with z along the axis of Vzz; Au2's d orbitals hold 9.65 electrons, and dxy + dx²−y² − (dxz + dyz)/2 − dz² is +0.09, with z along the axis of Vzz; Au3's d orbitals hold 9.72 electrons, and dxy + dx²−y² − (dxz + dyz)/2 − dz² is +0.06, with z along the axis of Vzz. These counts move charge from anions to cations, so they compare only between sites with like neighbours, and to about 0.03 electron. A positive imbalance makes Vzz more positive, but uneven p orbitals, which aren't counted, often outweigh it.", "The isomer shift is against a source in Pt, from the density at the nucleus by a straight line that is fitted to the measured shifts of 12 sites. It misses those by nearly a fifth of their range, so the shift isn't given as a value."]}, "run_times": {"this_property": ["r²SCAN single point with electric field gradients (11 atoms, 750 k-points): 62 s on 16 vCPUs (Intel Xeon).", "r²SCAN single point with electric field gradients on a coarser k-mesh as a check (11 atoms, 360 k-points): 54 s on 4 vCPUs (Intel Xeon).", "r²SCAN single point (11 atoms, 360 k-points): 41 s on 16 vCPUs (Intel Xeon).", "Together these used 31 vCPU-minutes."]}}